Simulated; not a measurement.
{"formula": "CH4MoN2O4", "space_group": "P2/c", "property": "effective masses", "method": {"name": "r²SCAN+rVV10 without spin–orbit coupling or phonons, as the bare bands' conductivity masses, averaged over each edge's carriers at 300 K", "program": "The DFT code and BoltzTraP2 26.3.1"}, "notes": ["A carrier's mass is the harmonic mean over directions.", "The distance to the next band is the least at one k-point, among the states within 0.1 eV of the edge.", "A density-of-states mass gives the effective density of states at 300 K, and can lie under the conductivity mass where a band isn't parabolic.", "Values are capped at 50 mₑ. A heavier mass is only rough, and the interpolation's noise can make it far too light.", "Coordinates of k are in the reciprocal axes of the conventional cell.", "The remaining notes are on the crystal's structure and ground state.", "The gap in r²SCAN+rVV10 is typically 20 to 30% too narrow, by our tests."], "caution": "Some of these results are doubtful; see the notes after them.", "values": {"electron_mass_mₑ": 7.0, "electron_masses_by_direction_mₑ": {"along a": 2.4, "normal to the ab plane": "over 50", "along b": "over 50"}, "electron_density_of_states_mass_mₑ": 16, "effective_density_of_conduction_states_at_300_K_per_cm3": 1.6e+21, "conduction_bottom_at": "zone-boundary point k = (0.5, 0.5, 0)", "distance_to_the_next_conduction_band_eV": 0.0, "hole_mass_mₑ": 4.5, "hole_masses_by_direction_mₑ": {"at 17° from the normal to the bc plane": 2.9, "along b": 4.5, "at 17° from c": 9.6}, "hole_density_of_states_mass_mₑ": 4.0, "effective_density_of_valence_states_at_300_K_per_cm3": 2e+20, "valence_top_at": "zone-boundary point k = (0, 0.5, 0)", "distance_to_the_next_valence_band_eV": 0.0}, "structure": {"cell": {"a": 7.481, "b": 7.325, "c": 12.967, "beta": 91.51}, "sites": [["Mo", "2e", 0, 0.02, 0.25], ["Mo", "4g", 0.3292, 0.2542, 0.6602], ["C", "2f", 0.5, 0.1356, 0.25], ["C", "4g", 0.1742, 0.3098, 0.8997], ["O", "2f", 0.5, 0.6244, 0.25], ["O", "2f", 0.5, 0.9604, 0.25], ["O", "4g", 0.1274, 0.162, 0.3261], ["O", "4g", 0.1625, 0.0595, 0.6479], ["O", "4g", 0.1682, 0.2279, 0.8124], ["O", "4g", 0.205, 0.4433, 0.6263], ["O", "4g", 0.4473, 0.2077, 0.5526], ["N", "4g", 0.1439, 0.2181, 0.9862], ["N", "4g", 0.2111, 0.4874, 0.905], ["N", "4g", 0.4688, 0.2268, 0.1627], ["H", "4g", 0.1498, 0.0806, 0.9859], ["H", "4g", 0.1555, 0.2826, 0.0549], ["H", "4g", 0.2049, 0.4507, 0.4747], ["H", "4g", 0.1886, 0.4329, 0.3424], ["H", "4g", 0.4868, 0.1642, 0.0941], ["H", "4g", 0.4818, 0.3641, 0.1637]], "relaxed_in": "r²SCAN+rVV10", "starting_structure": "a measured one from the Crystallography Open Database"}, "ground_state": {"method": "r²SCAN+rVV10", "program": "dft", "energy_above_hull_meV_per_atom": 21, "magnetic_order": "none"}, "notes_on_the_results": {"notes": ["Electrons, whose edge lies at the zone-boundary point k = (0.5, 0.5, 0): 2.40 mₑ along a, 130 normal to the ab plane and 820 along b, with a harmonic mean of 7.04. Their density-of-states mass, with all bands and valleys, is 15.6 mₑ. At the edge's own wavevector, the next band lies 0.01 eV higher. Among the states within 0.1 eV of the edge, that vertical distance falls to zero."], "on_the_method": {"known_error": "We have no test on bands as narrow as its electrons' and holes', whose masses depend strongly on the functional, and whose real carriers often hop as small polarons."}}, "run_times": {"this_property": ["r²SCAN+rVV10 single point with band energies, 6 runs (72 atoms, 18 k-points): from 12 s (bands at 5 k-points) to 99 s (bands at 320 k-points) on 16 vCPUs, summing to 5.4 min.", "BoltzTraP2, band interpolation and Boltzmann transport (72 atoms, 13 bands, 445 irreducible k-points): 9 s on 4 vCPUs (AMD EPYC).", "Together these used 88 vCPU-minutes."]}}